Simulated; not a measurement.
{"formula": "Li2US3", "space_group": "C2/m", "property": "electric field gradients and quadrupole couplings", "method": {"name": "r²SCAN", "program": "dft", "known_error": "In our tests on 74 crystals, none a known magnet or with a U, 83 quadrupole couplings lay typically 10% from the measured ones, but small ones can be far off, and in four salts with nearly degenerate d orbitals Fe's Mössbauer splittings were mostly 1.6 to 3 times too large."}, "notes": ["The gradients are for atoms at rest. Vzz is the tensor's principal value of largest size. A coupling is the size of eQVzz/h, for the isotope's tabulated quadrupole moment Q (Stone, IAEA, INDC(NDS)-0833, 2021). A site's number counts its element's sites in the structure's order.", "Spin–orbit coupling is left out, which can move the gradients at and beside U. In our tests it moved some heavy elements' by next to nothing, and Bi's in Bi₂Se₃ by over half.", "The gradients are those of the magnetic state, whose order, uneven filling of the orbitals or slight distortion can give a site a gradient or an asymmetry that the structure's symmetry forbids. Where it makes a site's atoms differ, the largest is given. An NQR line leaves out the hyperfine field of that order, which would split it.", "The remaining notes are on the crystal's structure and ground state.", "A partly filled 5f shell has several states in r²SCAN, and a calculation can end in one that is up to 0.1 eV per atom above the lowest, with another gap and another ranking of the magnetic orders.", "The ground state's moments on uranium are the spins alone, without the orbital moments that spin–orbit coupling brings. The real moments on uranium, and their order, may be quite different, or they may vanish.", "r²SCAN puts the filled 5f levels of uranium too high and the empty ones too low, which can close a gap, and then makes its magnetic order unreliable.", "r²SCAN can give a metal moments that are too large, or that the real one lacks, and can choose the wrong order."], "caution": "Some of these results are doubtful; see the notes after them.", "values": {"sites": {"Li1": {"Vzz_1e21_V_per_m2": -0.05, "asymmetry": 0.32, "Vzz_axis": "towards a neighbouring S", "isotope": "7Li", "quadrupole_coupling_size_MHz": 0.048, "highest_NQR_line_MHz": 0.025}, "Li2": {"Vzz_1e21_V_per_m2": 0.02}, "Li3": {"Vzz_1e21_V_per_m2": 0.03}, "U": {"Vzz_1e21_V_per_m2": null}, "S1": {"Vzz_1e21_V_per_m2": 0.99, "asymmetry": 0.24, "isotope": "33S", "quadrupole_coupling_size_MHz": 1.67, "highest_NQR_line_MHz": 0.841}, "S2": {"Vzz_1e21_V_per_m2": 1.16, "asymmetry": 0.14, "isotope": "33S", "quadrupole_coupling_size_MHz": 1.94, "highest_NQR_line_MHz": 0.975}}}, "structure": {"cell": {"a": 6.751, "b": 11.688, "c": 6.524, "beta": 110.27}, "sites": [["Li", "2a", 0, 0, 0], ["Li", "2d", 0, 0.5, 0.5], ["Li", "4g", 0, 0.335, 0], ["U", "4h", 0, 0.1669, 0.5], ["S", "4i", 0.2405, 0, 0.7523], ["S", "8j", 0.2463, 0.1708, 0.2531]], "relaxed_in": "r²SCAN", "starting_structure": "a calculated one from the Materials Project"}, "ground_state": {"method": "r²SCAN", "program": "dft", "energy_above_hull_meV_per_atom": 0, "magnetic_order": "ferromagnetic", "kind_of_order_is_decided_in_this_method": false}, "notes_on_the_results": {"notes": ["In 10²¹ V/m², Vzz comes out as +4.44 (asymmetry 0.17) at U. That isn't given as a value, since the f shell may be partly filled, and this calculation can't be relied on for which of its orbitals are filled.", "At S1 and S2, a coarser mesh of k-points may change the gradient by up to a quarter, or by 0.04 × 10²¹ V/m² where it is small.", "At Li2 the asymmetry comes out as 0.39, with Vzz at 65° to its shortest bond (to S), and 7Li's coupling and highest NQR line as 0.018 and 0.009 MHz. Only Vzz is given as a value, and it shows only that the gradient is near zero, since in a metal so small a one may be mostly the k-mesh's noise.", "At Li3 the asymmetry comes out as 0.11, with Vzz at 81° to its shortest bond (to S), and 7Li's coupling and highest NQR line as 0.025 and 0.012 MHz. Only Vzz is given as a value, and it shows only that the gradient is near zero, since in a metal so small a one may be mostly the k-mesh's noise.", "The remaining notes are on the crystal's structure and ground state.", "The magnetic order is undecided, since the lowest states are too close to rank with confidence.", "The ground state's bands, in r²SCAN, touch or overlap only slightly, and that functional can close a real gap."]}, "run_times": {"this_property": ["r²SCAN single point with electric field gradients, 2 runs (12 atoms, spin-polarised): 81 s (448 k-points) and 93 s (864 k-points) on 16 vCPUs (AMD EPYC)."]}}